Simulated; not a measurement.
{"formula": "SrMo2Ge2C", "space_group": "P4/mmm", "property": "plasma frequency and Fermi velocity", "method": {"name": "r²SCAN", "program": "The DFT code and BoltzTraP2 26.3.1", "known_error": "In our tests on 28 metals, its plasma frequencies missed the measured ones by 13% in the median and were mostly too high, most of all in the magnets Fe and FeSn, at 1.7 and 2.6 times the measured."}, "notes": ["BoltzTraP2 interpolated the bands from 189 irreducible k-points. The sums over the Fermi surface are at 300 K, without spin–orbit coupling. The plasma frequency is Drude's, unscreened. All electrons are taken to have one mean free path λ, which isn't calculated. Correlations that make electrons heavier are left out."], "values": {"plasma_frequency_eV": 3.53, "rms_fermi_velocity_1e5_m_per_s": 4.44, "resistivity_times_mean_free_path_1e-16_ohm_m2": 18.3, "lowest_plasma_frequency_eV": 2.1, "highest_plasma_frequency_eV": 4.06, "resistivity_times_mean_free_path_along_best_axis_1e-16_ohm_m2": 13.6, "resistivity_times_mean_free_path_along_worst_axis_1e-16_ohm_m2": 59.3}, "structure": {"cell": {"a": 4.224, "c": 5.798}, "sites": [["Sr", "1a", 0, 0, 0], ["Mo", "2e", 0, 0.5, 0.5], ["Ge", "2h", 0.5, 0.5, 0.2229], ["C", "1b", 0, 0, 0.5]], "relaxed_in": "r²SCAN", "starting_structure": "a calculated one from the Alexandria database"}, "ground_state": {"method": "r²SCAN", "program": "dft", "energy_above_hull_meV_per_atom": 74, "magnetic_order": "none"}, "notes_on_the_results": {"notes": ["The plasma frequency is 4.06 eV in the ab plane and 2.10 along c, with a root mean square of 3.53. On their own k-mesh, these sums have 0.42 states per eV and atom at the Fermi level.", "The resistivity times λ is 13.6 × 10⁻¹⁶ Ω m² in the ab plane and 59.3 along c, with a harmonic mean of 18.3."]}, "run_times": {"this_property": ["r²SCAN single point with band energies, 3 runs (6 atoms, 567 k-points): from 12 s (bands at 189 k-points) to 25 s (bands at 320 k-points) on 4 vCPUs, summing to 58 s.", "BoltzTraP2, band interpolation and Boltzmann transport, 2 runs (6 atoms, 6 bands): 5 s (84 irreducible k-points) and 5 s (189 irreducible k-points) on 4 vCPUs (AMD EPYC).", "Together these used 4.5 vCPU-minutes."]}}